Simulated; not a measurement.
{"material": "amorphous Si₅₇Sr₂₀Ca₁₅Al₈ oxynitride with 51% N", "family": "silicate glasses and oxynitrides", "design": {"base": "Si", "second": "Al", "second_percent": 8, "third": "Sr", "third_percent": 20, "fourth": "Ca", "fourth_percent": 15, "nitrogen": 51}, "nominal_atomic_percent": {"Al": 3.5, "Ca": 6.57, "N": 28.66, "O": 27.54, "Si": 24.97, "Sr": 8.76}, "method": "One cell of this glass, which learned potentials quenched from the melt and DFT then relaxed. One cell's values scatter about the glass's. Springs kept the hot anions from pairing. So fast a quench leaves more disorder than a real glass has, and the composition may really crystallise or unmix. VASP then calculated the cells in r²SCAN+rVV10 at one k-point, without spin. A cell counts as relaxed if no force is over 0.15 eV/Å. A learned potential proposes how the ions follow a strain or a field, and directions in which it slides are pinned. That can leave one cell's modulus a fifth too high. The moduli are Voigt's averages, an upper bound. Neighbours are counted within 1.32 times the cation's usual distance to its three nearest anions, and their means are over the cations. The mean bond length averages each kind of bond's median. The formation energy is from the elements' crystals and molecules, whose runs had their own cutoff and k-meshes, with no correction. The electrons' responses are plain r²SCAN's. The spectrum is of independent electrons on a finer mesh, with the empty bands raised by HSE06's shift. Tauc's line is fitted where α is 30,000 to 200,000 per cm, and no gap is given where it ends well below the cells' lowest transitions. The index is at 633 nm, from ε∞ in a finite field, with that spectrum's dispersion.", "check_against_measurements": {"summary": "Against measurements on dense films and bulk glasses of oxides and oxynitrides, this method's mean error, and its root-mean-square error in a change, were: density 1% low and 5% (45 cases); Young's modulus 18% low and 21% (29 cases); index 1% high and 3% (34 cases); dielectric constant κ 3% low and 37% (76 cases); Tauc gap 13% low and 23% (31 cases, and 1 with no value). Over amorphous materials of all sorts, they were 1% high and 2% for 50 bond lengths, and 1% high and 13% for 53 coordination numbers. No formation energy or thermal conductivity was compared.", "properties": {"density": {"bar": "met", "least_change_taken_as_resolved": "12%"}, "Young's modulus": {"bar": "missed, with an error in a change of 21% (23% among films), against a bar of 11% and 64% for predicting no change", "least_change_taken_as_resolved": "26%"}, "refractive index": {"bar": "missed, with an error in a change of 4.1% among films, against a bar of 3.5% and 19% for predicting no change", "least_change_taken_as_resolved": "7%"}, "dielectric constant κ": {"bar": "missed, with an error in a change of 37% (45% among films), against a bar of 15% and 90% for predicting no change", "least_change_taken_as_resolved": "57%"}, "Tauc gap": {"bar": "missed, with an error in a change of 23%, against a bar of 9% and 39% for predicting no change", "least_change_taken_as_resolved": "26%"}, "mean bond length": {"bar": "missed, with an error in a change of 2.7% among films, against a bar of 2% and 22% for predicting no change", "least_change_taken_as_resolved": "4%"}, "mean coordination number": {"bar": "missed, with an error in a change of 13% (15% among films), against a bar of 10% and 69% for predicting no change", "least_change_taken_as_resolved": "17%"}}}, "atoms_in_the_cell": {"Al": 4, "Ca": 6, "N": 28, "O": 28, "Si": 25, "Sr": 8}, "density_g_per_cm3": 3.394, "youngs_modulus_gpa": 125.579, "mean_coordination": 4.907, "mean_bond_length_angstrom": 2.095, "formation_energy_ev_per_atom": -2.21, "static_dielectric_constant": 10.55, "refractive_index": 1.854, "tauc_gap_ev": 4.777, "bulk_modulus_gpa": 97.95, "shear_modulus_gpa": 48.813, "electronic_dielectric_constant": 3.352, "hse06_gap_between_levels_at_gamma_ev": 4.25, "failures": [], "structure_from_the_learned_potential": {"cubic_cell_side_angstrom": 10.838, "positions_angstrom": {"Al": [[1.951, 7.658, 9.191], [10.204, 5.814, 5.64], [5.421, 7.862, 9.069], [7.53, 4.16, 4.781]], "Ca": [[4.049, 3.67, 3.574], [9.98, 9.2, 6.184], [4.003, 0.069, 9.475], [4.562, 5.937, 0.47], [6.028, 2.543, 7.751], [8.367, 7.851, 1.021]], "N": [[10.356, 6.808, 2.192], [4.974, 4.709, 7.455], [8.882, 10.091, 2.042], [7.955, 2.537, 1.711], [1.566, 3.464, 8.552], [2.057, 1.388, 10.29], [8.152, 5.366, 1.525], [7.851, 8.299, 4.024], [10.584, 4.616, 6.929], [2.296, 5.792, 6.948], [10.511, 3.952, 2.277], [8.962, 7.008, 6.383], [10.596, 9.037, 3.984], [0.745, 6.57, 4.734], [1.068, 10.357, 1.374], [10.37, 1.433, 0.81], [2.011, 8.088, 2.685], [4.767, 7.677, 2.439], [6.772, 6.742, 8.197], [3.489, 3.836, 10.725], [0.393, 8.711, 8.209], [9.686, 9.969, 10.331], [9.115, 7.27, 9.43], [6.254, 10.585, 6.233], [3.766, 6.839, 9.221], [10.386, 1.818, 3.602], [8.903, 5.425, 4.268], [8.397, 9.224, 7.882]], "O": [[4.737, 2.289, 1.914], [5.826, 9.565, 8.744], [6.643, 6.049, 5.382], [4.968, 2.146, 5.256], [3.942, 10.645, 4.886], [5.797, 7.928, 0.021], [5.375, 1.909, 10.125], [7.949, 2.438, 4.56], [1.826, 3.42, 4.365], [1.778, 2.142, 2.169], [7.856, 3.984, 6.582], [3.41, 6.768, 4.6], [9.128, 3.173, 8.732], [5.979, 10.096, 1.571], [8.85, 10.811, 4.778], [3.14, 5.537, 2.276], [6.016, 4.143, 0.628], [2.091, 8.501, 6.082], [2.806, 9.269, 8.514], [1.222, 0.057, 6.718], [7.469, 0.84, 8.442], [1.013, 6.043, 9.183], [3.586, 9.447, 0.739], [9.775, 2.049, 6.369], [4.693, 7.122, 6.802], [4.152, 1.085, 7.426], [1.568, 7.941, 0.047], [6.398, 4.169, 3.353]], "Si": [[2.427, 2.954, 9.845], [9.593, 2.414, 2.005], [8.076, 6.907, 4.906], [1.674, 9.484, 7.384], [2.059, 8.967, 1.177], [5.951, 5.984, 6.912], [6.996, 10.294, 7.737], [3.345, 6.998, 2.966], [1.272, 1.187, 0.916], [4.823, 2.905, 0.436], [9.781, 8.822, 9.139], [10.144, 10.489, 1.011], [1.077, 4.986, 7.953], [3.816, 5.967, 7.758], [0.413, 7.618, 3.374], [7.159, 4.039, 1.874], [9.321, 3.489, 7.175], [4.834, 0.633, 5.978], [5.083, 8.821, 1.267], [2.122, 6.891, 5.631], [9.491, 5.419, 2.576], [9.019, 9.513, 3.611], [8.282, 7.471, 7.925], [0.792, 2.975, 3.253], [9.257, 1.562, 4.858]], "Sr": [[6.315, 1.021, 3.32], [1.712, 10.533, 4.054], [10.474, 1.159, 8.865], [7.373, 0.556, 0.009], [1.189, 5.559, 0.734], [8.095, 5.025, 9.832], [2.369, 2.406, 6.472], [5.326, 8.589, 4.863]]}}, "structure_relaxed_by_dft": {"cubic_cell_side_angstrom": 10.824, "positions_angstrom": {"Al": [[1.956, 7.657, 9.186], [10.185, 5.813, 5.626], [5.414, 7.859, 9.054], [7.507, 4.163, 4.78]], "Ca": [[4.045, 3.678, 3.565], [9.989, 9.207, 6.182], [4.005, 0.063, 9.476], [4.561, 5.928, 0.471], [6.018, 2.541, 7.755], [8.349, 7.853, 1.027]], "N": [[10.337, 6.813, 2.187], [4.975, 4.707, 7.455], [8.864, 10.094, 2.044], [7.937, 2.528, 1.71], [1.549, 3.454, 8.544], [2.067, 1.371, 10.271], [8.142, 5.359, 1.511], [7.824, 8.291, 4.001], [10.565, 4.612, 6.913], [2.298, 5.761, 6.929], [10.503, 3.953, 2.26], [8.949, 7.015, 6.359], [10.578, 9.032, 3.984], [0.746, 6.556, 4.724], [1.069, 10.339, 1.377], [10.356, 1.429, 0.8], [2.014, 8.082, 2.692], [4.765, 7.653, 2.436], [6.765, 6.757, 8.172], [3.476, 3.837, 10.713], [0.409, 8.701, 8.204], [9.671, 9.937, 10.329], [9.111, 7.25, 9.414], [6.251, 10.573, 6.233], [3.755, 6.836, 9.215], [10.37, 1.823, 3.602], [8.891, 5.42, 4.253], [8.408, 9.221, 7.871]], "O": [[4.725, 2.276, 1.922], [5.839, 9.566, 8.754], [6.632, 6.039, 5.371], [4.964, 2.152, 5.269], [3.936, 10.638, 4.88], [5.801, 7.913, 0.022], [5.354, 1.902, 10.109], [7.931, 2.444, 4.561], [1.833, 3.414, 4.358], [1.772, 2.132, 2.167], [7.843, 3.991, 6.585], [3.417, 6.729, 4.586], [9.125, 3.176, 8.736], [5.974, 10.076, 1.586], [8.832, 10.797, 4.781], [3.118, 5.524, 2.251], [5.998, 4.131, 0.631], [2.103, 8.476, 6.067], [2.825, 9.259, 8.497], [1.217, 0.047, 6.692], [7.483, 0.852, 8.437], [1.008, 6.047, 9.156], [3.585, 9.427, 0.735], [9.759, 2.048, 6.369], [4.679, 7.116, 6.795], [4.135, 1.076, 7.432], [1.559, 7.929, 0.052], [6.387, 4.171, 3.348]], "Si": [[2.429, 2.942, 9.827], [9.577, 2.411, 1.996], [8.062, 6.901, 4.884], [1.688, 9.464, 7.366], [2.055, 8.949, 1.184], [5.943, 5.982, 6.901], [7.007, 10.288, 7.732], [3.338, 6.978, 2.954], [1.274, 1.18, 0.909], [4.804, 2.9, 0.442], [9.78, 8.801, 9.133], [10.13, 10.476, 1.016], [1.068, 4.977, 7.936], [3.805, 5.955, 7.758], [0.415, 7.612, 3.376], [7.147, 4.034, 1.869], [9.306, 3.489, 7.174], [4.83, 0.633, 5.984], [5.079, 8.799, 1.269], [2.128, 6.863, 5.616], [9.479, 5.417, 2.563], [9.0, 9.504, 3.606], [8.282, 7.464, 7.909], [0.79, 2.98, 3.245], [9.24, 1.564, 4.855]], "Sr": [[6.298, 1.012, 3.334], [1.712, 10.542, 4.041], [10.447, 1.137, 8.835], [7.357, 0.547, 0.015], [1.166, 5.54, 0.704], [8.059, 5.024, 9.81], [2.364, 2.404, 6.459], [5.301, 8.57, 4.852]]}}, "run_times": ["melt and quench on the learned potential PET-MAD-S 1.6 (with VASP's single points, to correct its pressure), 6 runs (96 to 103 atoms): 6,322 to 6,825 s each on 4 vCPUs (AMD EPYC).", "r²SCAN+rVV10 relaxation in VASP, 6 runs (96 to 103 atoms): 271 to 752 s each on 16 vCPUs (AMD EPYC, Intel Xeon).", "r²SCAN response to a field in VASP, 4 runs (98 to 100 atoms): 577 to 2,194 s each on 16 vCPUs (AMD EPYC, Intel Xeon).", "r²SCAN+rVV10 force constants in VASP, 4 runs (98 to 100 atoms): 603 to 851 s each on 16 vCPUs (AMD EPYC, Intel Xeon).", "r²SCAN+rVV10 elastic constants in VASP, 6 runs (96 to 103 atoms): 775 to 1,571 s each on 16 vCPUs (AMD EPYC, Intel Xeon).", "HSE06 levels in VASP, 4 runs (98 to 100 atoms): 92 to 236 s each on 16 vCPUs (AMD EPYC, Intel Xeon).", "r²SCAN optical spectrum in VASP, 4 runs (98 to 100 atoms): 499 to 656 s each on 16 vCPUs (AMD EPYC, Intel Xeon)."]}